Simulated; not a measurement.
{"formula": "MgTa2Ir3", "space_group": "P4/mmm", "property": "relaxed structure and formation energy", "method": {"name": "r²SCAN", "program": "dft", "known_error": "On alloys and other crystals with few anions or none in our tests, it missed measured formation enthalpies by 0.05 eV per atom and volumes by 1.5% on average. Its competing phases and elements may have used any of our builds. Put on one zero, their energies agreed within 0.13 meV per atom in nine of ten, but about one magnetic run in fifty ended in another state."}, "notes": ["A learned potential took the relaxation's first steps, and DFT finished it. No distortion of lower symmetry was looked for, except any that an order of spins or orbitals brings, so the crystal may be unstable against one.", "The values with spin–orbit coupling rest on a further run, with no atom moved. All the others leave it out.", "The hull is built from a list of measured and predicted phases of these elements, in the same method. Most of those were relaxed by a learned potential and then loosely by DFT, which in a few left the potential's cell as it was.", "In our tests the cohesive energies of 22 transition metals missed by 0.4 eV per atom on average, and a compound carries its elements' errors in proportion.", "The states at the Fermi level are averaged over about 0.1 eV.", "A label such as Ir1 counts that element's sites, in the structure's order.", "The formation energy is relative to hcp Mg, bcc Ta and fcc Ir.", "Our list of phases has no other structure of this formula, so none was compared."], "values": {"formation_energy_eV_per_atom": -0.612, "energy_above_hull_meV_per_atom": 56, "cohesive_energy_eV_per_atom": 7.11, "band_gap_eV": 0.0, "states_at_fermi_level_per_eV_per_atom": 0.62, "unenhanced_sommerfeld_coefficient_mJ_per_K2_per_mol_of_atoms": 1.47, "density_g_per_cm3": 17.01, "volume_Å3_per_atom": 15.66, "magnetic_order": "none", "formation_energy_with_spin_orbit_eV_per_atom": -0.611, "band_gap_with_spin_orbit_eV": 0.0, "states_at_fermi_level_with_spin_orbit_per_eV_per_atom": 0.62, "dimensions_of_bonding": 3, "is_polar": false, "nearest_neighbours_Å": {"Ta–Ir": 2.69, "Mg–Ir": 2.75}, "neighbours": {"Mg": "8 Ir at 2.75 Å and 4 Mg at 2.96 Å [cuboctahedron]", "Ta": "8 Ir (4 at 2.69 and 4 at 2.82 Å) and 4 Ta at 2.96 Å [cuboctahedron]", "Ir1": "8 Ta at 2.82 Å and 4 Ir at 2.96 Å [cuboctahedron]", "Ir2": "4 Ta at 2.69 Å, 4 Mg at 2.75 Å and 4 Ir at 2.96 Å [cuboctahedron]"}, "shortest_distances_of_other_pairs_Å": {"Mg–Ta": 3.48}, "lowest_mixture_of_other_formulas": [{"formula": "MgTaIr2", "space_group": "I4/mmm", "share_of_atoms": 0.667, "formation_energy_eV_per_atom": -0.676, "structure_is_from": "OQMD"}, {"formula": "TaIr", "space_group": "Cmcm", "share_of_atoms": 0.333, "formation_energy_eV_per_atom": -0.652, "structure_is_by_analogy": true}], "energy_above_that_mixture_meV_per_atom": 56}, "structure": {"cell": {"a": 2.959, "c": 10.729}, "sites": [["Mg", "1a", 0, 0, 0], ["Ta", "2g", 0, 0, 0.324], ["Ir", "1d", 0.5, 0.5, 0.5], ["Ir", "2h", 0.5, 0.5, 0.1664]], "relaxed_in": "r²SCAN", "before_relaxation": {"source": "a calculated one from the Alexandria database", "space_group": "P4/mmm", "cell": {"a": 2.962, "c": 10.913}, "sites": [["Mg", "1a", 0, 0, 0], ["Ta", "2g", 0, 0, 0.3251], ["Ir", "1d", 0.5, 0.5, 0.5], ["Ir", "2h", 0.5, 0.5, 0.1658]]}}, "notes_on_the_results": {"notes": ["The TaIr in the mixture lies 11 meV per atom below a measured form, which is in space group Pmma (COD 1523600).", "No lower state came from starting with parallel or opposed spins."]}, "run_times": {"relaxation_and_ground_state": ["The learned potential PET-MAD, first guess at the structure, which DFT may not use (6 atoms): 14 s on 4 vCPUs (AMD EPYC).", "r²SCAN single point, 13 runs: from 7 s (6 atoms, 400 k-points, light settings) to 24 s (12 atoms, 200 k-points, spin-polarised, light settings) on 4 vCPUs (AMD EPYC), summing to 2.9 min.", "r²SCAN relaxation (6 atoms, 392 k-points, 6 steps): 17 s on 4 vCPUs (AMD EPYC).", "r²SCAN single point with band energies (6 atoms, 484 k-points, bands at 238 k-points): 17 s on 4 vCPUs (AMD EPYC).", "r²SCAN single point with density of states (6 atoms, 200 k-points, 1,600-point k-mesh for the density of states): 13 s on 4 vCPUs (AMD EPYC).", "r²SCAN+SOC single point with density of states (6 atoms, 200 k-points, 1,600-point k-mesh for the density of states): 14 s on 16 vCPUs (AMD EPYC).", "Together these used 19 vCPU-minutes."]}}